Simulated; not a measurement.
{"formula": "Pb3GeBr8", "space_group": "R-3m", "property": "electric field gradients and quadrupole couplings", "method": {"name": "r²SCAN+rVV10", "program": "dft", "known_error": "In our tests on 74 crystals, 83 quadrupole couplings of various elements lay typically 10% from the measured ones, and within 25% four times in five, though small ones can be far off."}, "notes": ["The gradients are for atoms at rest. Vzz is the tensor's principal value of largest size. A coupling is the size of eQVzz/h, for the isotope's tabulated quadrupole moment Q (Stone, IAEA, INDC(NDS)-0833, 2021). A site's number counts its element's sites in the structure's order.", "Spin–orbit coupling is left out, which can move the gradients at and beside Pb. In our tests it moved some heavy elements' by next to nothing, and Bi's in Bi₂Se₃ by over half.", "We haven't compared a gradient at Pb1 and Pb2 with measurement, so the known error doesn't cover it.", "The remaining notes are on the crystal's structure and ground state.", "Without spin–orbit coupling, the gap in r²SCAN+rVV10 of a halide of Tl or Pb is typically about 10% too narrow."], "structure": {"cell": {"a": 4.279, "c": 76.1}, "sites": [["Pb", "3a", 0, 0, 0], ["Pb", "6c", 0, 0, 0.0853], ["Ge", "3b", 0, 0, 0.5], ["Br", "6c", 0, 0, 0.1859], ["Br", "6c", 0, 0, 0.271], ["Br", "6c", 0, 0, 0.3563], ["Br", "6c", 0, 0, 0.4415]], "relaxed_in": "r²SCAN+rVV10", "starting_structure": "a calculated one, made by putting other elements into a structure from the Materials Project or the Crystallography Open Database and relaxing it with the learned potential PET-OMat"}, "values": {"sites": {"Pb1": {"Vzz_1e21_V_per_m2": 2.74, "asymmetry": 0.0}, "Pb2": {"Vzz_1e21_V_per_m2": 2.76, "asymmetry": 0.0}, "Ge": {"Vzz_1e21_V_per_m2": 1.89, "asymmetry": 0.0, "isotope": "73Ge", "quadrupole_coupling_size_MHz": 8.94, "highest_NQR_line_MHz": 1.49}, "Br1": {"Vzz_1e21_V_per_m2": -8.0, "asymmetry": 0.0, "Vzz_axis": "along c", "isotope": "79Br", "quadrupole_coupling_size_MHz": 59.7, "highest_NQR_line_MHz": 29.9}, "Br2": {"Vzz_1e21_V_per_m2": 1.03, "asymmetry": 0.0, "Vzz_axis": "along c", "isotope": "79Br", "quadrupole_coupling_size_MHz": 7.66, "highest_NQR_line_MHz": 3.83}, "Br3": {"Vzz_1e21_V_per_m2": 1.02, "asymmetry": 0.0, "Vzz_axis": "along c", "isotope": "79Br", "quadrupole_coupling_size_MHz": 7.58, "highest_NQR_line_MHz": 3.79}, "Br4": {"Vzz_1e21_V_per_m2": 1.26, "asymmetry": 0.0, "Vzz_axis": "along c", "isotope": "79Br", "quadrupole_coupling_size_MHz": 9.4, "highest_NQR_line_MHz": 4.7}}}, "ground_state": {"method": "r²SCAN+rVV10", "program": "dft", "energy_above_hull_meV_per_atom": 49, "magnetic_order": "none"}, "notes_on_the_results": {"notes": ["By Löwdin's projections, Br1's p orbital along the axis of Vzz holds 1.82 electrons, and the two across it 1.73 each on average; Br2's p orbital along the axis of Vzz holds 1.79 electrons, and the two across it 1.78 each on average; Br4's p orbital along the axis of Vzz holds 1.79 electrons, and the two across it 1.78 each on average. These counts move charge from anions to cations, so they compare only between sites with like neighbours, and to about 0.03 electron. In our tests an imbalance of under 0.2 electron followed the gradient poorly."]}, "run_times": {"this_property": ["r²SCAN+rVV10 single point with electric field gradients (12 atoms, 121 k-points): 33 s on 4 vCPUs (Intel Xeon).", "r²SCAN+rVV10 single point (12 atoms, 121 k-points): 34 s on 4 vCPUs (Intel Xeon).", "Together these used 4.5 vCPU-minutes."]}}